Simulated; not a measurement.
{"molecule": "Nb(NtBu)", "what": "How (tert-butylimido)niobium ionises, takes up an electron and breaks into ions, in the gas", "formula": "C4H9NNb", "ligands": {"NtBu": "tert-butylimido"}, "about": "Each species is calculated as one molecule in vacuum, in its lowest form found. Molecules are chosen to fill series, and some have never been made.", "series": ["The ions of M(NtBu), in the gas", "The ions of NbX (X doubly bound), in the gas", "The ions of Nb(NtBu)Hₙ, in the gas", "The ions of Nb(NtBu)Fₙ, in the gas", "The ions of Nb(NtBu)Clₙ, in the gas", "The ions of Nb(NtBu)Brₙ, in the gas", "The ions of Nb(NtBu)(NEt2)ₙ, in the gas", "The ions of Nb(NtBu)(OH)ₙ, in the gas", "Ions by the loss of NtBu from M(NtBu), in the gas", "Ions by the loss of X from NbX (X doubly bound), in the gas", "Ions by the loss of NtBu from Nb(NtBu)Hₙ, in the gas", "Ions by the loss of NtBu from Nb(NtBu)Fₙ, in the gas", "Ions by the loss of NtBu from Nb(NtBu)Clₙ, in the gas", "Ions by the loss of NtBu from Nb(NtBu)Brₙ, in the gas", "Ions by the loss of NtBu from Nb(NtBu)(NEt2)ₙ, in the gas", "Ions by the loss of NtBu from Nb(NtBu)(OH)ₙ, in the gas"], "method": {"program": "PySCF 2.15.1, with density fitting. Our own code converges most of its orbitals, by direct minimisation, moves the atoms, and does some of its sums in a faster order.", "structures": "Relaxed in ωB97X-D3(BJ) and def2-TZVP (def2-SVP on C and H past 12 atoms), with core potentials beyond Kr, and with diffuse s and p functions for an anion. Differences of its forces gave the harmonic vibrations. Hirshfeld's charges and spins rest on spherical, spin-restricted Hartree–Fock atoms in their ground configurations, with fractional fillings.", "search": "A neutral's shapes, conformers and spins were searched with the learned potential OrbMol-v2, and then with DFT. Each ion was relaxed in its likely spins, first in def2-SVP, from the neutral's structure, from forms that the potential proposed and, with up to 8 atoms, from stretched and bent ones. It's the lowest form that any start reached, even if its bonds changed. Other isomers weren't searched for, and may lie lower.", "energies": "Differences of single points on those structures, with all electrons and scalar relativity (X2C), in x2c-TZVPPall with diffuse s, p and d functions (on H, x2c-TZVPall with a diffuse s). Each electronic state is the lowest found in ωB97X-D3(BJ), and the other methods start from it. Open shells are unrestricted, and so is a singlet where that was found to lower it. The main method is ωB97M-V, whose VV10 term is added after convergence, and B2GP-PLYP is a double hybrid. Each species has the spin that is lowest in ωB97M-V, unless all three other functionals put another lower. PBE0, and r²SCAN more so, tend to spread a hole or an extra electron too widely, which makes such ions too stable. An anion counts only if it holds its electron, in ωB97M-V and at its own structure, since the energy of one that doesn't depends on the basis.", "CCSD(T)": "On BHandHLYP's determinant of the same state, in x2c-QZVPPall with diffuse s to f functions (on H, x2c-TZVPPall with diffuse s and p). The empty orbitals are cut to the natural ones with fillings over about 10⁻⁴, and MP2 adds the rest. The valence is correlated, with the outer core of groups 1 to 12 and the filled d shell of groups 13 and 14. It isn't extrapolated to a complete basis.", "shared_terms": "Every method's value includes the same spin–orbit shift, from two-component X2C with Boettger's screening, in a split-valence basis, with 30% exact and 70% non-collinear Slater exchange, whose spin part is scaled where a transition metal's spin would otherwise change. In tests that scaling itself lowered a state by up to 0.14 eV (2% of an ionisation energy), and which states had it isn't recorded. The shift can also miss much of a degenerate level's lowering, which matters most in small radicals of heavy metals. Adiabatic values and thresholds are for 0 K, with the same unscaled zero-point energies. Vertical ones have none. An affinity is positive where the anion lies below the neutral."}, "checks_against_measurements": ["On 24 measured vertical ionisation energies of transition metals' compounds (d⁰ and d¹⁰ halides and oxides, metallocenes and two carbonyls), ωB97M-V is off by a mean of 0.22 eV (2.3%), which passes the limit of 5% that was set beforehand, as do its trends. It had no case like this one, so this counts as unchecked.", "On 23 measured adiabatic ionisation energies of transition metals' compounds (small oxides, carbonyls, Cp compounds and three monofluorides), ωB97M-V is off by a mean of 0.22 eV (2.9%), which passes the limit of 5% that was set beforehand, as do its trends. It had no case like this one, so this counts as unchecked.", "On 36 measured adiabatic electron affinities of transition metals' compounds (mostly oxides and carbonyls, with only two halides), ωB97M-V is off by a mean of 0.20 eV (9.8%), which passes the limit of 12% that was set beforehand, as do its trends. It had no case like this one, so this counts as unchecked.", "On 14 measured vertical detachment energies (two thirds of them of metal halides' closed-shell anions), ωB97M-V is off by a mean of 0.13 eV (2.7%), but that is too few to judge. It gave no value for 1 more. Its mean signed error is -2.0%, and its largest is 0.22 eV. Its differences between related molecules are 17% off, and 5 of the 5 that are clearly not zero have the right sign. The other methods' mean errors are PBE0-D3(BJ) 11.1% on 14, r²SCAN-D4 15.0% on 14, B2GP-PLYP-D3(BJ) 5.4% on 14, CCSD(T) 1.2% on 14.", "On 16 measured thresholds of dissociative ionisation (of halomethanes, three hydrides and three carbonyls), ωB97M-V is off by a mean of 0.25 eV (2.1%), which passes the limit of 3% that was set beforehand, as do its trends. It had no case like this one, so this counts as unchecked.", "Vertical affinities and the other thresholds have no check of their own."], "check_of_the_search": "120 of these molecules, of up to 25 atoms, were drawn at random and calculated again from other starts, with twice the search. Of 63 main-group ones, 59 kept their ionisation energies and adiabatic affinity within 0.05 eV (about 0.5% of an ionisation energy), and in 1 a value changed by over 0.2 eV or only one search found the ion. Of 57 with a transition metal, 54 kept their ionisation energies and adiabatic affinity within 0.05 eV (about 0.5% of an ionisation energy), and in none a value changed by over 0.2 eV or only one search found the ion.", "check_in_a_second_code": "Psi4 1.11 repeated ωB97M-V's single points for 56 small molecules drawn at random, from its own first guess and with no search for the electronic state. Of 99 adiabatic ionisation energies and affinities, 88 agree within 0.02 eV (about 0.2% of an ionisation energy, or 1% of an affinity), and 9 differ by over 0.1 eV. In 8 of those Psi4's total energies are the higher, as they would be if it stopped in a higher state. The median difference is 0.3 meV. ", "doubts": ["One determinant may give only part of the spin–orbit lowering of the free Nb⁺, so thresholds that produce it may be too high.", "One determinant may give only part of the spin–orbit lowering of the free Nb⁻, so thresholds that produce it may be too high.", "Some of these results are doubtful; see the notes after them."], "ionisation": {"vertical_ionisation_energy": {"eV": {"ωB97M-V": 6.27, "PBE0-D3(BJ)": 6.48, "r²SCAN-D4": 6.48, "B2GP-PLYP-D3(BJ)": 6.43, "CCSD(T)": 6.46}, "agreement": "They agree on its sign, and span 0.21 eV (3% of ωB97M-V's).", "of_which_eV": {"spin–orbit": -0.02}}, "adiabatic_ionisation_energy": {"eV": {"ωB97M-V": 6.26, "PBE0-D3(BJ)": 6.48, "r²SCAN-D4": 6.47, "B2GP-PLYP-D3(BJ)": 6.39, "CCSD(T)": 6.47}, "agreement": "They agree on its sign, and span 0.22 eV (4% of ωB97M-V's).", "of_which_eV": {"zero-point": 0.01, "spin–orbit": 0.0}}, "the_ion's_relaxation_from_the_neutral's_structure_in_ωB97M-V_eV": -0.04, "the_orbital_that_is_emptied_in_ωB97M-V": {"percent_on": {"Nb 5s": 77, "Nb 4d": 18}, "rms_radius_Å": 2.0, "without_that_electron_it_is_a": "triplet"}}, "attachment": {"vertical_electron_affinity": {"eV": {"ωB97M-V": 0.88, "PBE0-D3(BJ)": 0.66, "r²SCAN-D4": 0.64, "B2GP-PLYP-D3(BJ)": 0.72, "CCSD(T)": 0.99}, "agreement": "They agree on its sign, and span 0.35 eV (40% of ωB97M-V's).", "of_which_eV": {"spin–orbit": 0.0}}, "adiabatic_electron_affinity": {"eV": {"ωB97M-V": 0.93, "PBE0-D3(BJ)": 0.71, "r²SCAN-D4": 0.69, "B2GP-PLYP-D3(BJ)": 0.77, "CCSD(T)": 1.05}, "agreement": "They agree on its sign, and span 0.36 eV (39% of ωB97M-V's).", "of_which_eV": {"zero-point": 0.02, "spin–orbit": 0.0}}, "anion's_vertical_detachment_energy": {"eV": {"ωB97M-V": 0.93, "PBE0-D3(BJ)": 0.71, "r²SCAN-D4": 0.68, "B2GP-PLYP-D3(BJ)": 0.77, "CCSD(T)": 1.04}, "agreement": "They agree on its sign, and span 0.36 eV (39% of ωB97M-V's).", "of_which_eV": {"spin–orbit": 0.0}}, "the_ion's_relaxation_from_the_neutral's_structure_in_ωB97M-V_eV": -0.02, "the_extra_electron's_orbital_in_the_relaxed_anion_in_ωB97M-V": {"percent_on": {"Nb 5s": 85, "beyond the free atoms' filled and partly filled shells": 10}, "rms_radius_Å": 2.6, "without_that_electron_it_is_a": "quartet"}}, "breaking": {"a_threshold_is": "The least energy that an electron has to bring, for two parts at rest in their lowest forms. An ion can appear later than that, since no barrier or rate of breaking is calculated, and attachment happens only at the molecule's resonances, which aren't calculated either. A negative threshold means that the step gives out energy. To break a bond into neutrals or an ion pair, an electron usually has to excite the molecule first, which can take several eV more than the energy given. Only the breaks that are listed were calculated, and another, such as one within a ligand or the loss of H2 or HX, may need less.", "breaks": [{"parts": [{"species": "Nb", "name": "niobium atom", "spins": {"Nb": "sextet", "Nb⁺": "quintet", "Nb⁻": "quintet"}, "in_ωB97M-V_eV": {"adiabatic ionisation energy": 6.59, "adiabatic electron affinity": 0.7}}, {"species": "NtBu", "name": "tert-butylnitrene", "spins": {"NtBu": "triplet", "NtBu⁺": "doublet", "NtBu⁻": "doublet"}, "in_ωB97M-V_eV": {"adiabatic ionisation energy, to NtBu⁺ (rearranged)": 6.0, "adiabatic electron affinity": 0.28}, "notes": ["NtBu⁺ has 1 stretched or broken C–C bond (2.60 Å) and 1 new C–N contact at a bonding distance (1.42 Å)."]}], "thresholds": [{"bond dissociation energy at 0 K": "Nb(NtBu) → Nb + NtBu", "eV": {"ωB97M-V": 5.04, "PBE0-D3(BJ)": 5.09, "r²SCAN-D4": 5.08, "B2GP-PLYP-D3(BJ)": 5.59, "CCSD(T)": 5.54}, "agreement": "They agree on its sign, and span 0.55 eV (11% of ωB97M-V's).", "of_which_eV": {"zero-point": -0.09, "spin–orbit": -0.01}}, {"dissociative ionisation": "e⁻ + Nb(NtBu) → Nb⁺ + NtBu + 2 e⁻", "eV": {"ωB97M-V": 11.63, "PBE0-D3(BJ)": 11.97, "r²SCAN-D4": 12.16, "B2GP-PLYP-D3(BJ)": 12.25, "CCSD(T)": 12.3}, "agreement": "They agree on its sign, and span 0.67 eV (6% of ωB97M-V's).", "of_which_eV": {"zero-point": -0.09, "spin–orbit": -0.02}, "dissociation_energy_of_Nb(NtBu)⁺_into_these_in_ωB97M-V_eV": 5.37}, {"dissociative ionisation": "e⁻ + Nb(NtBu) → Nb + NtBu⁺ (rearranged) + 2 e⁻", "eV": {"ωB97M-V": 11.05, "PBE0-D3(BJ)": 11.01, "r²SCAN-D4": 10.98, "B2GP-PLYP-D3(BJ)": 11.6, "CCSD(T)": 11.68}, "agreement": "They agree on its sign, and span 0.70 eV (6% of ωB97M-V's).", "of_which_eV": {"zero-point": -0.09, "spin–orbit": -0.01}, "dissociation_energy_of_Nb(NtBu)⁺_into_these_in_ωB97M-V_eV": 4.78}, {"dissociative attachment": "e⁻ + Nb(NtBu) → Nb⁻ + NtBu", "eV": {"ωB97M-V": 4.34, "PBE0-D3(BJ)": 4.6, "r²SCAN-D4": 4.61, "B2GP-PLYP-D3(BJ)": 4.91, "CCSD(T)": 4.68}, "agreement": "They agree on its sign, and span 0.57 eV (13% of ωB97M-V's).", "of_which_eV": {"zero-point": -0.09, "spin–orbit": -0.01}, "dissociation_energy_of_Nb(NtBu)⁻_into_these_in_ωB97M-V_eV": 5.27}, {"dissociative attachment": "e⁻ + Nb(NtBu) → Nb + NtBu⁻", "eV": {"ωB97M-V": 4.76, "PBE0-D3(BJ)": 4.89, "r²SCAN-D4": 4.8, "B2GP-PLYP-D3(BJ)": 5.35, "CCSD(T)": 5.21}, "agreement": "They agree on its sign, and span 0.59 eV (12% of ωB97M-V's).", "of_which_eV": {"zero-point": -0.17, "spin–orbit": -0.01}, "dissociation_energy_of_Nb(NtBu)⁻_into_these_in_ωB97M-V_eV": 5.69}, {"ion pair": "e⁻ + Nb(NtBu) → Nb⁻ + NtBu⁺ (rearranged) + e⁻", "eV": {"ωB97M-V": 10.34, "PBE0-D3(BJ)": 10.52, "r²SCAN-D4": 10.52, "B2GP-PLYP-D3(BJ)": 10.92, "CCSD(T)": 10.83}, "agreement": "They agree on its sign, and span 0.58 eV (6% of ωB97M-V's).", "of_which_eV": {"zero-point": -0.09, "spin–orbit": -0.01}}]}], "notes": ["In ωB97M-V the lowest dissociative ionisation here is e⁻ + Nb(NtBu) → Nb + NtBu⁺ (rearranged) + 2 e⁻, at 11.05 eV. It's the lowest in the other methods too.", "Of the thresholds given, the lowest whose ion keeps its own bonds is e⁻ + Nb(NtBu) → Nb⁺ + NtBu + 2 e⁻, at 11.63 eV.", "In ωB97M-V the lowest dissociative attachment here is e⁻ + Nb(NtBu) → Nb⁻ + NtBu, at 4.34 eV. It's the lowest in the other methods too."]}, "structures": [{"species": "Nb(NtBu)", "spin": "quartet", "⟨S²⟩_in_ωB97M-V": 3.78, "spins_relaxed": ["doublet", "quartet"], "electronic_energies_of_other_low_spins_over_this_one_eV": {"doublet": {"ωB97M-V": 0.2, "PBE0-D3(BJ)": 0.41, "r²SCAN-D4": 0.3, "B2GP-PLYP-D3(BJ)": 0.14, "note": "This is a mixture of spins (⟨S²⟩ is 1.22 in ωB97M-V), so the pure doublet's gap may differ much."}}, "starts_relaxed": {"by the learned potential": 50, "by DFT": 2}, "in_ωB97X-D3(BJ)": {"parts": [{"part": "Nb", "count": 1, "Hirshfeld_charge_e": 0.3, "Hirshfeld_spin": 3.07}, {"part": "NtBu", "count": 1, "distances_Å": {"Nb–N": 1.734}, "Hirshfeld_charge_e": -0.3, "Hirshfeld_spin": -0.08}], "zero_point_energy_eV": 3.447, "atoms_Å": "Nb 0.000 0.000 0.000; C -1.385 3.686 0.329; C -1.233 2.788 -0.907; C -2.604 2.535 -1.550; C -0.283 3.440 -1.922; N -0.672 1.520 -0.494; H -1.811 4.665 0.054; H -0.406 3.851 0.804; H -2.049 3.210 1.067; H -3.064 3.482 -1.879; H -3.279 2.049 -0.830; H -2.499 1.874 -2.425; H -0.156 2.788 -2.799; H 0.707 3.603 -1.468; H -0.678 4.412 -2.261"}}, {"species": "Nb(NtBu)⁺", "spin": "triplet", "⟨S²⟩_in_ωB97M-V": 2.03, "spins_relaxed": ["singlet", "triplet", "quintet"], "electronic_energies_of_other_low_spins_over_this_one_eV": {"singlet": {"ωB97M-V": 0.35, "PBE0-D3(BJ)": 0.3, "r²SCAN-D4": 0.34, "B2GP-PLYP-D3(BJ)": 0.14, "note": "This is a mixture of spins (⟨S²⟩ is 1.00 in ωB97M-V), so the pure singlet's gap may differ much. It's probably about twice as large."}}, "starts_relaxed": {"by the learned potential": 32, "by DFT": 5}, "in_ωB97X-D3(BJ)": {"parts": [{"part": "Nb", "count": 1, "Hirshfeld_charge_e": 1.03, "Hirshfeld_spin": 2.13}, {"part": "NtBu", "count": 1, "distances_Å": {"Nb–N": 1.703}, "Hirshfeld_charge_e": -0.03, "Hirshfeld_spin": -0.13}], "zero_point_energy_eV": 3.456, "atoms_Å": "Nb 0.000 0.000 0.000; C 0.820 3.311 -1.926; C 0.065 3.112 -0.607; C -1.386 3.594 -0.719; C 0.790 3.798 0.557; N 0.035 1.671 -0.326; H 1.852 2.937 -1.850; H 0.311 2.793 -2.753; H 0.862 4.384 -2.169; H -1.932 3.421 0.221; H -1.401 4.673 -0.931; H -1.910 3.077 -1.537; H 1.821 3.426 0.652; H 0.259 3.627 1.506; H 0.831 4.882 0.378"}}, {"species": "Nb(NtBu)⁻", "spin": "triplet", "⟨S²⟩_in_ωB97M-V": 2.13, "spins_relaxed": ["singlet", "triplet", "quintet"], "electronic_energies_of_other_low_spins_over_this_one_eV": {"singlet": {"ωB97M-V": 0.4, "PBE0-D3(BJ)": 0.37, "r²SCAN-D4": 0.21, "B2GP-PLYP-D3(BJ)": 0.24, "note": "This is a mixture of spins (⟨S²⟩ is 1.00 in ωB97M-V), so the pure singlet's gap may differ much. It's probably about twice as large."}}, "starts_relaxed": {"by the learned potential": 32, "by DFT": 5}, "in_ωB97X-D3(BJ)": {"parts": [{"part": "Nb", "count": 1, "Hirshfeld_charge_e": -0.45, "Hirshfeld_spin": 2.03}, {"part": "NtBu", "count": 1, "distances_Å": {"Nb–N": 1.766}, "Hirshfeld_charge_e": -0.55, "Hirshfeld_spin": -0.03}], "zero_point_energy_eV": 3.422, "atoms_Å": "Nb 0.000 0.000 0.000; C -2.323 -3.224 -0.330; C -2.661 -1.725 -0.426; C -3.688 -1.360 0.662; C -3.253 -1.420 -1.813; N -1.468 -0.953 -0.234; H -3.220 -3.854 -0.472; H -1.576 -3.486 -1.097; H -1.883 -3.444 0.656; H -3.922 -0.285 0.607; H -4.625 -1.937 0.549; H -3.263 -1.562 1.658; H -4.177 -1.998 -1.999; H -3.483 -0.345 -1.892; H -2.516 -1.664 -2.595"}}], "notes_on_the_results": {"doubts": ["ωB97M-V is 0.67 eV from CCSD(T) for e⁻ + Nb(NtBu) → Nb⁺ + NtBu + 2 e⁻ (and over 0.35 eV for 4 more thresholds), so the main value is unsure.", "CCSD(T) is unsure, since its triples move it by 0.75 eV for e⁻ + Nb(NtBu) → Nb⁺ + NtBu + 2 e⁻ (and over 0.6 eV for 2 more thresholds).", "In the reference determinant of CCSD(T), Nb(NtBu)⁻ is a mixture of spins (⟨S²⟩ is 2.29, against 2.00 for a pure triplet), which makes CCSD(T) and B2GP-PLYP-D3(BJ) less sure.", "In the reference determinant of B2GP-PLYP-D3(BJ), Nb(NtBu)⁺ at the neutral's structure is a mixture of spins (⟨S²⟩ is 2.21, against 2.00 for a pure triplet), which makes B2GP-PLYP-D3(BJ) less sure.", "In the reference determinant of CCSD(T), Nb(NtBu)⁻ at the neutral's structure is a mixture of spins (⟨S²⟩ is 2.27, against 2.00 for a pure triplet), which makes CCSD(T) and B2GP-PLYP-D3(BJ) less sure."]}, "run_times": ["search over shapes, conformers and spins, with the learned potential OrbMol-v2, 2 runs (14 to 15 atoms): 24 to 49 s each on 4 vCPUs (AMD EPYC).", "ωB97X-D3(BJ) relaxations of a neutral species, with its vibrations, and its single points in four functionals and with spin–orbit coupling, and its ions at that structure, its Hartree–Fock orbitals and its dipole in small fields, in PySCF (15 atoms): 1,396 s on 8 vCPUs (AMD EPYC).", "CCSD(T) in a quadruple-zeta basis, in PySCF, 6 runs (15 atoms): 3,268 to 6,071 s each on 16 vCPUs (AMD EPYC, Intel Xeon).", "search over the ions' shapes, conformers and spins, with the learned potential OrbMol-v2, 2 runs (14 to 15 atoms): 80 to 147 s each on 4 vCPUs (AMD EPYC).", "ωB97X-D3(BJ) relaxations of a cation, with its vibrations, and its single points in four functionals and with spin–orbit coupling, in PySCF (15 atoms): 948 s on 8 vCPUs (AMD EPYC).", "ωB97X-D3(BJ) relaxations of an anion, with its vibrations, and its single points in four functionals and with spin–orbit coupling, in PySCF (15 atoms): 925 s on 8 vCPUs (AMD EPYC).", "ωB97X-D3(BJ) relaxations of a neutral species, with its vibrations, and its single points in four functionals and with spin–orbit coupling, and its ions at that structure, its Hartree–Fock orbitals and its dipole in small fields, in PySCF, 2 runs (1 to 14 atoms): 92 to 732 s each on 4 vCPUs (AMD EPYC).", "CCSD(T) in a quadruple-zeta basis, in PySCF, 3 runs (1 atoms): 15 to 42 s each on 4 vCPUs (AMD EPYC, Intel Xeon).", "ωB97X-D3(BJ) relaxations of a cation, with its vibrations, and its single points in four functionals and with spin–orbit coupling, in PySCF, 2 runs (1 to 14 atoms): 37 to 588 s each on 4 vCPUs (AMD EPYC).", "ωB97X-D3(BJ) relaxations of an anion, with its vibrations, and its single points in four functionals and with spin–orbit coupling, in PySCF, 2 runs (1 to 14 atoms): 82 to 656 s each on 4 vCPUs (AMD EPYC).", "CCSD(T) in a quadruple-zeta basis, in PySCF, 6 runs (14 atoms): 559 to 909 s each on 8 vCPUs (AMD EPYC, Intel Xeon)."]}